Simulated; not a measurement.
{"formula": "Sr2Ca2Bi2S", "space_group": "I4/mmm", "property": "band gap under pressure", "method": {"name": "r²SCAN+rVV10, from cells of slightly less and more volume with the shape and atoms relaxed, at 0 K", "program": "dft", "known_error": "In our tests of r²SCAN on nine mostly stiff crystals without moments, the gap's dE/d ln V was on average 1.0 eV from the measured one and its dE/dP 7 meV per GPa, though a soft crystal's error per GPa can be many times that."}, "notes": ["The slopes leave out spin–orbit coupling, which can change them.", "The remaining notes are on the crystal's structure and ground state.", "Without spin–orbit coupling, the gap in r²SCAN+rVV10 of a compound of Pb, Bi or Po can be far wider than the real one, as it is in PbTe and Bi₂Te₃.", "With spin–orbit coupling a gap in r²SCAN+rVV10 is usually too narrow, so it needn't be nearer the real one than the gap without."], "structure": {"cell": {"a": 5.201, "c": 17.346}, "sites": [["Sr", "4e", 0, 0, 0.1738], ["Ca", "4c", 0, 0.5, 0], ["Bi", "4e", 0, 0, 0.3684], ["S", "2a", 0, 0, 0]], "relaxed_in": "r²SCAN+rVV10", "starting_structure": "a calculated one from the Alexandria database"}, "values": {"gap_slope_with_pressure_meV_per_GPa": -32.7, "gap_slope_with_log_volume_eV": 1.28, "least_direct_gap_slope_with_log_volume_eV": -3.64, "hydrostatic_bulk_modulus_GPa": 39.2}, "ground_state": {"method": "r²SCAN+rVV10", "program": "dft", "energy_above_hull_meV_per_atom": 0, "band_gap_eV": 1.07, "band_gap_with_spin_orbit_eV": 0.62, "magnetic_order": "none"}, "notes_on_the_results": {"notes": ["With 2% less and more volume (steps of 0.02 in ln V), and the shape and atoms relaxed, the pressure changes by +0.82 and −0.75 GPa, which is a bulk modulus of 39.2 GPa. Each 1% of volume changes a by 0.33% and c by 0.34%.", "The r²SCAN+rVV10 gap changes by −26 meV when squeezed and by +25 meV when stretched, so dE/d ln V is 1.28 eV and dE/dP is −32.7 meV per GPa.", "The least direct gap changes by +73 meV when squeezed and by −72 meV when stretched, so its dE/d ln V is −3.64 eV and its dE/dP is 93.0 meV per GPa."]}, "run_times": {"this_property": ["r²SCAN+rVV10 relaxation in a fixed cell, 5 runs (7 atoms, 147 k-points): from 11 s (1 step) to 27 s (4 steps) on 4 vCPUs (AMD EPYC), summing to 86 s.", "r²SCAN+rVV10 single point with band energies, 3 runs (7 atoms): from 9 s (75 k-points, bands at 30 k-points) to 10 s (36 k-points, bands at 18 k-points) on 4 vCPUs (AMD EPYC), summing to 28 s.", "Together these used 7.6 vCPU-minutes."]}}